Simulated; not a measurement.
{"material": "amorphous Si₆₆Zr₂₂Al₁₂ oxynitride with 66% N", "nominal_atomic_percent": {"Al": 4.88, "N": 39.16, "O": 20.17, "Si": 26.84, "Zr": 8.95}, "how_its_cells_were_made": "The learned potential PET-MAD-S 1.6 cooled 6 melts of about 100 atoms (starting temperature 3800 to 4300 K) at 84 to 94 K/ps, with its pressure corrected to DFT's, to 45% of their starting temperature, and then to 300 K in a few ps. VASP, in r²SCAN+rVV10 without spin, then relaxed each glass's atoms and volume at 0 K. Springs kept the hot anions from pairing. So fast a quench leaves more disorder than a real glass has, and the composition may really crystallise or unmix.", "cell": "Number 5 of 6. One cell's values scatter about the glass's.", "atoms_in_the_cell": {"Al": 5, "N": 39, "O": 21, "Si": 27, "Zr": 9}, "structure": {"method": "A learned potential's quench, last relaxed in r²SCAN+rVV10 by our DFT code.", "cubic_cell_side_angstrom": 10.631, "positions_angstrom": {"Al": [[2.58, 7.05, 6.54], [9.36, 7.68, 4.13], [1.94, 3.79, 2.18], [8.86, 1.95, 10.2], [4.71, 5.25, 2.4]], "N": [[3.53, 0.9, 6.85], [2.14, 10.19, 9.03], [3.17, 4.62, 3.22], [10.1, 3.49, 6.15], [1.27, 0.33, 4.92], [1.8, 2.07, 2.7], [1.95, 5.33, 6.78], [10.43, 0.87, 10.2], [2.72, 10.53, 1.01], [10.18, 9.67, 8.26], [3.9, 5.33, 0.65], [0.54, 8.97, 0.65], [7.51, 10.15, 7.59], [0.4, 4.21, 8.61], [7.35, 1.14, 9.54], [8.6, 10.41, 0.96], [5.4, 2.25, 4.8], [6.87, 5.33, 1.53], [2.95, 8.88, 3.78], [4.72, 7.13, 2.72], [5.66, 3.21, 10.42], [1.39, 8.41, 6.24], [3.56, 4.16, 8.81], [10.17, 6.92, 7.94], [8.36, 1.37, 6.02], [0.9, 1.55, 7.57], [9.2, 5.73, 10.14], [6.21, 9.19, 1.66], [4.71, 9.47, 8.34], [6.16, 2.98, 2.51], [5.76, 10.27, 5.77], [2.01, 6.99, 2.0], [6.04, 1.97, 7.54], [1.61, 6.02, 9.78], [3.3, 8.12, 10.54], [6.47, 7.69, 6.96], [9.31, 8.61, 5.77], [3.81, 6.85, 7.99], [4.39, 0.8, 2.5]], "O": [[5.0, 4.94, 6.56], [7.64, 6.84, 4.09], [0.4, 8.53, 3.6], [7.06, 0.58, 3.29], [7.9, 3.69, 4.59], [10.18, 6.11, 4.49], [9.03, 2.39, 8.39], [0.06, 0.18, 2.49], [9.7, 7.12, 2.1], [9.94, 2.12, 3.89], [5.6, 4.97, 4.17], [0.41, 4.42, 1.6], [3.25, 6.58, 4.95], [8.27, 9.09, 3.35], [6.04, 5.54, 8.91], [3.08, 2.84, 0.76], [7.5, 8.1, 9.73], [8.17, 5.48, 6.83], [2.27, 2.78, 5.5], [4.36, 1.19, 9.5], [8.32, 3.21, 0.73]], "Si": [[2.67, 6.49, 0.44], [5.17, 1.21, 6.2], [2.99, 1.39, 1.73], [9.07, 2.64, 5.16], [5.83, 1.89, 9.29], [7.66, 1.3, 7.64], [0.65, 1.24, 3.56], [7.55, 10.03, 2.2], [10.46, 2.9, 7.67], [6.74, 3.68, 1.05], [4.05, 3.86, 10.45], [1.98, 1.35, 6.19], [6.04, 9.31, 7.18], [10.42, 8.47, 7.05], [5.66, 1.49, 3.22], [2.02, 4.84, 8.44], [10.28, 10.48, 0.98], [4.67, 5.35, 8.1], [1.55, 9.25, 4.7], [3.15, 7.2, 3.43], [3.62, 0.2, 8.42], [0.58, 0.29, 8.72], [4.02, 8.12, 9.0], [6.36, 3.54, 4.12], [10.61, 5.87, 9.25], [2.08, 9.45, 10.6], [0.54, 7.9, 2.04]], "Zr": [[6.69, 6.15, 5.74], [9.28, 5.15, 1.4], [10.36, 5.5, 6.26], [4.17, 9.39, 2.07], [7.93, 10.1, 5.33], [6.71, 7.29, 2.33], [7.79, 6.48, 8.66], [8.42, 9.78, 9.47], [3.38, 4.38, 5.2]]}}, "density": {"method": "The volume that VASP's r²SCAN+rVV10 gave after the learned potential's quench.", "known_error": "It was 4% from the measured density (root mean square) in 45 oxide glasses and dense films.", "g_per_cm3": 3.59}, "thermal_conductivity": {"method": "Calculated by the harmonic theory of Allen and Feldman, in r²SCAN+rVV10 without spin, by our plane-wave PAW DFT code. That relaxed the cell's atoms again at its volume, to 0.003 eV/Å, and found its force constants by perturbation theory, at 500 eV and Γ. They were interpolated to 4×4×4 wavevectors, with the long-ranged forces of the Born charges. A mode's diffusivity sums its couplings to the others by the heat flux, and we gave that sum's delta function a Gaussian's standard deviation of 1.6 meV, which is four spacings of the lower half of the modes. The modes have Bose–Einstein statistics, and the structure is frozen at every temperature. Anharmonicity, the long free paths of sound waves, any electrons' heat and a film's interfaces are left out.", "known_error": "It usually reads low, and it failed its check on films. For about 55 bulk oxide glasses at room temperature, it gave a median 0.8 of the measured value, and 0.65 to 1.1 for eight in ten. About a quarter of those were measured as diffusivities, which we multiplied by our own heat capacities. For 19 oxide and nitride films the median was 0.8 too, but that range was 0.5 to 1.6, and it predicted the changes between one laboratory's films no better than assuming none. In–Zn and In–Ga–Zn oxides read 0.45 to 0.75, and no oxide of Hf or Zr could be checked. Other temperatures are nearly unchecked, and the cold values can be much lower still, as Si₃N₄'s was at 100 K.", "at_300_k_w_per_m_k": 1.03, "along_x_y_and_z_at_300_k_w_per_m_k": [1.05, 0.979, 1.07], "by_temperature_w_per_m_k": {"100 K": 0.405, "150 K": 0.63, "200 K": 0.803, "250 K": 0.934, "300 K": 1.03, "400 K": 1.17, "500 K": 1.25, "600 K": 1.3}}, "dielectric_response": {"method": "Perturbation theory in r²SCAN+rVV10 by our DFT code, on a shifted 2×2×2 mesh, with the ions' part from the harmonic modes at Γ. One soft mode can dominate that part in a cell.", "known_error": "These weren't themselves checked against measurements. In 356 oxide cells both constants were a median 2% above those of a method in VASP, whose static constant erred by about 25% against measured oxides. That one was 1.6 to 1.8 times too high for five of nine films with much La or Zr, and only 0.4 to 0.6 of the four highest measured constants, those of Nb₂O₅, SrTa₂O₆, LaLuO₃ and a bismuth borate.", "electronic_dielectric_constant": 4.16, "static_dielectric_constant": 10.9, "mean_born_charges_e": {"Al": 2.97, "N": -2.54, "O": -2.21, "Si": 3.35, "Zr": 4.46}}, "run_times": ["r²SCAN+rVV10 relaxation, perturbation theory with a field and Allen–Feldman sums in our DFT code (101 atoms): 463 s on 16 vCPUs (AMD EPYC)."]}